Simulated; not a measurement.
{"formula": "PrAs2", "space_group": "P2_1/c", "property": "band gap under pressure", "method": {"name": "r²SCAN, from cells of slightly less and more volume with the shape and atoms relaxed, at 0 K", "program": "our DFT code", "known_error": "In our tests of r²SCAN on nine mostly stiff crystals without moments, the gap's dE/d ln V was on average 1.0 eV from the measured one and its dE/dP 7 meV per GPa, though a soft crystal's error per GPa can be many times that; none of those tests used our PAW files with 4f in the core."}, "notes": ["With 4f held in the core, the band edges are those of the other electrons, and the real crystal may have a 4f level between them.", "The remaining notes are on the crystal's structure and ground state.", "Pr is calculated as trivalent, with its 4f electrons held in the core, so their moment and levels are left out. Its PAW file is pslibrary's, regenerated with an added f projector that was set by agreement with VASP."], "caution": "Some of these results are doubtful; see the notes after them.", "structure": {"cell": {"a": 4.181, "b": 6.936, "c": 10.625, "beta": 106.41}, "sites": [["Pr", "4e", 0.0872, 0.1889, 0.3584], ["As", "4e", 0.2808, 0.6229, 0.4516], ["As", "4e", 0.4638, 0.146, 0.6682]], "relaxed_in": "r²SCAN", "starting_structure": "a calculated one from the Materials Project"}, "values": {"gap_slope_with_pressure_meV_per_GPa": -14.2, "gap_slope_with_log_volume_eV": 0.99, "least_direct_gap_slope_with_log_volume_eV": 0.92, "hydrostatic_bulk_modulus_GPa": 69.7}, "ground_state": {"method": "r²SCAN", "program": "our DFT code", "energy_above_hull_meV_per_atom": 15, "band_gap_eV": 0.15, "magnetic_order_without_4f_moments": "none"}, "notes_on_the_results": {"notes": ["With 1% less and more volume (steps of 0.01 in ln V), and the shape and atoms relaxed, the pressure changes by +0.71 and −0.68 GPa, which is a bulk modulus of 69.7 GPa. Each 1% of volume changes a by 0.35%, b by 0.35% and c by 0.30%, and the angles too.", "The r²SCAN gap changes by −10 meV when squeezed and by +9 meV when stretched, so dE/d ln V is 0.99 eV and dE/dP is −14.2 meV per GPa.", "The least direct gap changes by −9 meV when squeezed and by +9 meV when stretched, so its dE/d ln V is 0.92 eV and its dE/dP is −13.2 meV per GPa.", "A slope of under 1 eV in the volume is within the method's error, so even its sign is unsure.", "The remaining notes are on the crystal's structure and ground state.", "Learned potentials relaxed some other structures of this formula and put them higher, and DFT didn't calculate them, so one may still be lower.", "In r²SCAN, a gap as narrow as this crystal's is often half the real one, or less."]}, "run_times": {"this_property": ["Our DFT code, r²SCAN relaxation in a fixed cell, 7 runs (12 atoms, 144 k-points): from 13 s (1 step) to 36 s (5 steps) on 16 vCPUs (AMD EPYC), summing to 2.9 min.", "Our DFT code, r²SCAN single point with band energies, 3 runs (12 atoms, 72 k-points, bands at 158 k-points): 16 to 21 s each on 16 vCPUs (AMD EPYC), summing to 58 s.", "Together these used 61 vCPU-minutes."]}}